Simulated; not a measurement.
{"material": "SrZn2", "space_group": "Imma (74)", "method": "Plane-wave PAW DFT in our DFT code, on a perfect, fully ordered crystal, which may really be disordered, or stable only at another pressure or temperature. The main method, r²SCAN, relaxed it at 0 K within its space group, and searched its primitive cell for a lower electronic or magnetic state. Its Fermi surface is in r²SCAN, PBEsol, LAK (the meta-GGA of Lebeda, Aschebrock and Kümmel), HSE06 and r²SCAN with spin–orbit coupling, all from that structure and any moments, with no further search. Spin–orbit coupling is left out unless it's named. The interpolated bands were cut into sheets at a row of energies, for a thermal mean at 295 K, and Chambers's formula was summed over the electrons' semiclassical orbits on them, without magnetic breakdown. Except in any section on phonons, the scattering isn't calculated. Every state is assumed to have either the same mean free path λ or the same relaxation time, whose size then cancels from the weak-field Hall coefficient. In r²SCAN, PBEsol, LAK, HSE06 and r²SCAN with spin–orbit coupling the sheets are the program's coarser ones, since the run with the usual ones failed. The Hall tensors for assumed scattering in r²SCAN, PBEsol, LAK, HSE06 and r²SCAN with spin–orbit coupling, at 295 K, and any bands' parts of them, come instead from further runs, in which our own code summed the weak-field limit of Chambers's formula over the sheets' triangles, with no orbits. Those sheets were cut at the usual accuracy, though in PBEsol, LAK, HSE06 and r²SCAN with spin–orbit coupling without the program's optional refinement.", "definitions": "The Hall tensor R is that of E = (R B) × J, and is negative for electrons. Its mean is a third of its trace. The Hall density is 1/|eR|, from that mean, and counts the carriers only for a single round pocket. ρλ is the resistivity times an equal path, and its mean is that of the mean conductivity. The Hall mobility is the size of the mean R over the mean resistivity, so in an anisotropic metal it mixes directions. It's left out where the anisotropy is extreme, or puts it above the mobility for every choice of axes. The ballistic conductance is per area of the named plane. x lies along a, y in the plane of a and b, and z at right angles to both.", "tests": "Our tests, as shares of a Hall tensor's largest component (or of 0.5e-10 m³/C, if that is more), for assumed scattering: in the main method, finer meshes and sheets moved about 4,000 metals' tensors at 0 K by a median 0.3%, about one in 100 by over 10%, and the worst by 56%. Our own sum over the triangles stands in for the orbits where the usual sheets failed, where ρλ differs over tenfold between directions, or where the tensors at 0 and 295 K lie very far apart. In PBEsol, VASP with BoltzTraP2 repeated 131 cells of up to 8 atoms within a median 2.5% for equal paths and 5% for equal times, though a tenth were over about 20% off, and the worst 73%. The finer settings moved the mean transverse magnetoresistance at 100 T nm by a median 0.3% of itself and up to 20%, where it's over 0.001%. HSE06's k-mesh is twice as coarse as the others', and neither it nor the phonons' meshes were tested.", "lab_check": "Our Hall coefficients missed their lab check, which was fixed beforehand for equal paths. In 15 nonmagnetic compounds at room temperature, two of them silicides and none an aluminide, the main method's differed from the measured ones by a median 59%, with one sign wrong, and 5 of 14 elements' signs were wrong too. For equal times the compounds' differed by 57%, with no sign wrong. With the phonons' own scattering they differed by 39%, with no sign wrong, in the 14 that gave a value. Most of the measurements are of films or were read off figures, and three doubtful ones were left out. Other studies of three of our worst misses, which we looked for only afterwards, differ from those used by up to tenfold and lie nearer to ours, so these figures may overstate our errors up to twofold.", "series": ["The Sr–Zn system: Hall coefficients", "Crystals in Imma with 4 Zn and 2 X in the primitive cell: Hall coefficients", "Crystals in Imma with 2 Sr and 4 X in the primitive cell: Hall coefficients"], "doubts": ["Some of these results are doubtful; see the notes after them."], "with_the_phonons'_scattering": "Its phonons weren't calculated, so its stability is unchecked too.", "Hall_coefficient_at_295_K_for_assumed_scattering_1e-10_m3_C": {"r²SCAN": {"equal_mean_free_paths": {"field along a": -2.15, "field along b": -0.52, "field along c": 2.57, "mean": -0.033}, "equal_relaxation_times": {"field along a": -3.14, "field along b": 5.46, "field along c": 4.17, "mean": 2.17}}, "PBEsol": {"equal_mean_free_paths": {"field along a": -2.42, "field along b": 0.219, "field along c": 2.31, "mean": 0.035}, "equal_relaxation_times": {"field along a": -3.49, "field along b": 3.93, "field along c": 2.9, "mean": 1.11}}, "LAK": {"equal_mean_free_paths": {"field along a": -2.66, "field along b": -0.757, "field along c": 3.21, "mean": -0.07}, "equal_relaxation_times": {"field along a": -3.46, "field along b": 4.9, "field along c": 4.45, "mean": 1.96}}, "HSE06": {"equal_mean_free_paths": {"field along a": -2.64, "field along b": -0.189, "field along c": 3.27, "mean": 0.146}, "equal_relaxation_times": {"field along a": -3.24, "field along b": 4.32, "field along c": 4.09, "mean": 1.72}}, "r²SCAN with spin–orbit coupling": {"equal_mean_free_paths": {"field along a": -2.29, "field along b": -0.471, "field along c": 2.59, "mean": -0.059}, "equal_relaxation_times": {"field along a": -3.06, "field along b": 5.71, "field along c": 4.36, "mean": 2.34}}}, "its_mean_for_equal_paths": {"sign": "The methods disagree on its sign.", "range_across_methods_1e-10_m3_C": 0.216, "as_percent_of_their_mean_size": 310.0, "equal_times_give_the_opposite_sign_in": ["LAK", "r²SCAN with spin–orbit coupling"]}, "by_band_in_r²SCAN_for_equal_paths": {"about": "The bands near the Fermi level, upwards in energy, but for those with next to no part. Two that a screw axis sticks together on a face of the zone count as one.", "bands": [{"percent_of_the_conductivity": 0.5, "part_of_the_mean_Hall_coefficient_1e-10_m3_C": 0.351}, {"percent_of_the_conductivity": 42.5, "part_of_the_mean_Hall_coefficient_1e-10_m3_C": 7.34}, {"percent_of_the_conductivity": 51.4, "part_of_the_mean_Hall_coefficient_1e-10_m3_C": -6.04}, {"percent_of_the_conductivity": 5.5, "part_of_the_mean_Hall_coefficient_1e-10_m3_C": -1.68}]}, "magnetoresistance": {"about": "The rise of the resistivity in a field, in % and to no finer than 0.001, for equal paths. It depends only on the field times the path. A mean is over fields and currents along x, y and z. These values have no lab check.", "transverse_mean": {"r²SCAN": {"100 T nm": 3.1, "1000 T nm": 71.0}, "PBEsol": {"100 T nm": 3.2, "1000 T nm": 75.0}, "LAK": {"100 T nm": 2.8, "1000 T nm": 66.0}, "HSE06": {"100 T nm": 3.0, "1000 T nm": 69.0}, "r²SCAN with spin–orbit coupling": {"100 T nm": 3.0, "1000 T nm": 71.0}}, "longitudinal_mean": {"r²SCAN": {"100 T nm": 1.7, "1000 T nm": 23.0}, "PBEsol": {"100 T nm": 1.9, "1000 T nm": 25.0}, "LAK": {"100 T nm": 1.5, "1000 T nm": 22.0}, "HSE06": {"100 T nm": 1.8, "1000 T nm": 24.0}, "r²SCAN with spin–orbit coupling": {"100 T nm": 1.5, "1000 T nm": 22.0}}, "in_r²SCAN_at_100_T_nm": {"field along x": {"current along x": 1.7, "current along y": 2.9, "current along z": 3.3}, "field along y": {"current along x": 3.4, "current along y": 1.8, "current along z": 3.2}, "field along z": {"current along x": 3.2, "current along y": 2.9, "current along z": 1.6}}}, "Fermi_surface": {"r²SCAN": {"rho_lambda_1e-16_ohm_m2": {"along a": 20.5, "along b": 19.6, "along c": 19.6, "mean": 19.9}, "mean_speed_1e5_m_s": 5.64, "ballistic_conductance_1e15_S_m2": {"(001)": 0.376, "(100)": 0.367, "(010)": 0.383, "(110)": 0.371, "(101)": 0.375, "(011)": 0.377, "(111)": 0.376}}, "PBEsol": {"rho_lambda_1e-16_ohm_m2": {"along a": 19.2, "along b": 19.4, "along c": 18.7, "mean": 19.1}, "mean_speed_1e5_m_s": 5.42, "ballistic_conductance_1e15_S_m2": {"(001)": 0.401, "(100)": 0.394, "(010)": 0.388, "(110)": 0.392, "(101)": 0.392, "(011)": 0.388, "(111)": 0.392}}, "LAK": {"rho_lambda_1e-16_ohm_m2": {"along a": 20.1, "along b": 19.2, "along c": 19.5, "mean": 19.6}, "mean_speed_1e5_m_s": 5.74, "ballistic_conductance_1e15_S_m2": {"(001)": 0.377, "(100)": 0.374, "(010)": 0.389, "(110)": 0.377, "(101)": 0.382, "(011)": 0.382, "(111)": 0.382}}, "HSE06": {"rho_lambda_1e-16_ohm_m2": {"along a": 19.1, "along b": 19.1, "along c": 18.9, "mean": 19.1}, "mean_speed_1e5_m_s": 6.4, "ballistic_conductance_1e15_S_m2": {"(001)": 0.391, "(100)": 0.392, "(010)": 0.396, "(110)": 0.39, "(101)": 0.396, "(011)": 0.391, "(111)": 0.394}}, "r²SCAN with spin–orbit coupling": {"rho_lambda_1e-16_ohm_m2": {"along a": 20.7, "along b": 19.7, "along c": 19.7, "mean": 20.0}, "mean_speed_1e5_m_s": 5.62, "ballistic_conductance_1e15_S_m2": {"(001)": 0.373, "(100)": 0.364, "(010)": 0.38, "(110)": 0.369, "(101)": 0.372, "(011)": 0.374, "(111)": 0.373}}}, "at_0_K": {"Hall_coefficient_1e-10_m3_C": {"r²SCAN": {"equal_mean_free_paths": {"field along a": -1.94, "field along b": 0.084, "field along c": 2.64, "mean": 0.261}, "equal_relaxation_times": {"field along a": -3.23, "field along b": 5.79, "field along c": 4.18, "mean": 2.25}}}, "largest_change_of_a_component_with_finer_meshes_and_sheets_in_r²SCAN": {"equal_mean_free_paths": {"1e-10_m3_C": 0.002, "percent_of_the_largest_component": 0.1}, "equal_relaxation_times": {"1e-10_m3_C": 0.008, "percent_of_the_largest_component": 0.1}}}, "copper_calculated_likewise": {"Hall_coefficient_at_295_K_1e-10_m3_C": {"with_the_phonons'_scattering": {"r²SCAN": -0.399, "PBEsol": -0.389, "RPBE": -0.477}, "equal_mean_free_paths": {"r²SCAN": -0.357, "PBEsol": -0.358, "LAK": -0.35, "HSE06": -0.375}, "equal_relaxation_times": {"r²SCAN": -0.452, "PBEsol": -0.453, "LAK": -0.444, "HSE06": -0.472}}, "transverse_magnetoresistance_at_100_T_nm_percent": {"r²SCAN": 0.027, "PBEsol": 0.027, "LAK": 0.027, "HSE06": 0.028}}, "structure_in_r²SCAN": {"conventional_cell": {"lengths_A": [4.7495, 7.7276, 7.6408], "angles_deg": [90.0, 90.0, 90.0]}, "primitive_vectors_A": [[-2.3747, 3.8638, 3.8204], [2.3747, -3.8638, 3.8204], [2.3747, 3.8638, -3.8204]], "fractional_sites": [["Sr", 0.3035, 0.0535, 0.25], ["Sr", 0.6965, 0.9465, 0.75], ["Zn", 0.7321, 0.6629, 0.0692], ["Zn", 0.0937, 0.6629, 0.4308], ["Zn", 0.9063, 0.3371, 0.5692], ["Zn", 0.2679, 0.3371, 0.9308]]}, "notes_on_the_results": {"doubts": ["In HSE06 the program warned of a possible lower state, with a gap or unpaired spins, though true metals can get that warning too. None was searched for.", "The mean Hall coefficient's sign depends on the scattering: r²SCAN's for equal paths is the opposite of that for equal times, and so may be wrong.", "In r²SCAN its bands' parts of the mean Hall coefficient for equal paths nearly cancel, so unequal scattering could change even its sign."]}, "run_times": ["r²SCAN relaxation of the crystal, with a search for lower electronic states, in our DFT code (6 atoms): 1,357 s on 32 vCPUs (Intel Xeon).", "r²SCAN Fermi sheets at 295 K, with their orbits in a magnetic field, in our DFT code, in which at least one calculation stopped for want of memory: 132 s on 16 vCPUs (AMD EPYC).", "r²SCAN Fermi sheets at 295 K, with their orbits in a magnetic field, in our DFT code (6 atoms): 72 s on 16 vCPUs (Intel Xeon).", "r²SCAN Fermi sheets at 0 K, with their orbits in a magnetic field, in our DFT code, 2 runs (6 atoms): 157 to 264 s each on 16 vCPUs (Intel Xeon).", "PBEsol Fermi sheets at 295 K, with their orbits in a magnetic field, in our DFT code, in which at least one calculation stopped for want of memory: 185 s on 16 vCPUs (Intel Xeon).", "PBEsol Fermi sheets at 295 K, with their orbits in a magnetic field, in our DFT code (6 atoms): 82 s on 16 vCPUs (AMD EPYC 9755).", "LAK Fermi sheets at 295 K, with their orbits in a magnetic field, in our DFT code, in which at least one calculation stopped for want of memory: 105 s on 16 vCPUs (Intel Xeon).", "LAK Fermi sheets at 295 K, with their orbits in a magnetic field, in our DFT code (6 atoms): 113 s on 16 vCPUs (Intel Xeon).", "HSE06 Fermi sheets at 295 K, with their orbits in a magnetic field, in our DFT code, in which at least one calculation stopped for want of memory: 222 s on 16 vCPUs (Intel Xeon).", "HSE06 Fermi sheets at 295 K, with their orbits in a magnetic field, in our DFT code (6 atoms): 158 s on 16 vCPUs (Intel Xeon).", "r²SCAN with spin–orbit coupling Fermi sheets at 295 K, with their orbits in a magnetic field, in our DFT code, in which at least one calculation stopped for want of memory: 149 s on 16 vCPUs (AMD EPYC).", "r²SCAN with spin–orbit coupling Fermi sheets at 295 K, with their orbits in a magnetic field, in our DFT code (6 atoms): 115 s on 16 vCPUs (Intel Xeon).", "r²SCAN Fermi sheets at 295 K, for the sum over their triangles, in our DFT code (6 atoms): 261 s on 16 vCPUs (Intel Xeon).", "PBEsol Fermi sheets at 295 K, for the sum over their triangles, in our DFT code (6 atoms): 62 s on 16 vCPUs (Intel Xeon).", "LAK Fermi sheets at 295 K, for the sum over their triangles, in our DFT code (6 atoms): 111 s on 16 vCPUs (Intel Xeon).", "HSE06 Fermi sheets at 295 K, for the sum over their triangles, in our DFT code (6 atoms): 48 s on 16 vCPUs (AMD EPYC).", "r²SCAN with spin–orbit coupling Fermi sheets at 295 K, for the sum over their triangles, in our DFT code (6 atoms): 173 s on 16 vCPUs (AMD EPYC)."]}